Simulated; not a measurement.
{"formula": "La2H2TeSe", "space_group": "P-3m1", "property": "spin–orbit splittings at the band edges", "method": {"name": "r²SCAN with spin–orbit coupling", "program": "dft", "known_error": "In our tests on 11 semiconductors with no atom heavier than tellurium, r²SCAN's split-off energies were typically 5% under the measured ones (in Carrier and Wei, arXiv:cond-mat/0403409), while its gaps are usually too narrow, and its spin splittings have had only one test against measurement (Sakano et al., arXiv:1205.3005)."}, "notes": ["The bands, and so the gap, were made self-consistent with spin–orbit coupling, with no atom moved.", "The crystal has an inversion, which with time reversal keeps every level twofold, so no band's spins are split.", "The remaining notes are on the crystal's structure and ground state.", "The gap in r²SCAN is typically 20 to 30% too narrow, by our tests.", "With spin–orbit coupling a gap in r²SCAN is usually too narrow, so it needn't be nearer the real one than the gap without."], "values": {"r²SCAN_gap_without_the_coupling_eV": 2.22, "r²SCAN_gap_with_the_coupling_eV": 2.01, "valence_top_at": "Γ", "conduction_bottom_at": "Γ", "valence_spin_splitting_meV": 0, "valence_spin_splitting_coefficient_α_eV_Å": 0, "conduction_spin_splitting_meV": 0, "conduction_spin_splitting_coefficient_α_eV_Å": 0}, "structure": {"cell": {"a": 4.187, "c": 8.454}, "sites": [["La", "2d", "1/3", "2/3", 0.2646], ["H", "2d", "1/3", "2/3", 0.739], ["Te", "1a", 0, 0, 0], ["Se", "1b", 0, 0, 0.5]], "relaxed_in": "r²SCAN", "starting_structure": "a calculated one from the Alexandria database"}, "ground_state": {"method": "r²SCAN", "program": "dft", "energy_above_hull_meV_per_atom": 10, "magnetic_order": "none"}, "notes_on_the_results": {"notes": ["Without the coupling, the valence edge at Γ has three levels within 142 meV. With it, the second pair of levels there lies 137 meV lower than the first, and the third 596 meV lower. The closest fit to one threefold level has a split-off energy of 515 meV. That doesn't count as a value, since without the coupling another level lies 598 meV lower, and the coupling here may be strong enough to mingle the two.", "Without the coupling, the conduction edge isn't a threefold level that lies clear of the other bands, so it gets no split-off energy."]}, "run_times": {"this_property": ["r²SCAN+SOC single point with band energies (6 atoms, 72 k-points, with a search for the band edges over many further k-points): 4 s on 16 vCPUs (AMD EPYC)."]}}